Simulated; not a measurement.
{"formula": "BaSr2CaCl8", "space_group": "Pmmm", "property": "Bader charges", "method": {"name": "r²SCAN+rVV10, with Bader's analysis of the density", "program": "our DFT code", "known_error": "In our tests on over 100 crystals, our DFT code's and VASP's mean charges of an element differed by 0.01 e in the median, and by about 0.3 e at most, in perchlorates, where our DFT code's match a calculation with all the electrons."}, "notes": ["A Bader charge is not an oxidation state: in a salt it's usually smaller, and in an alloy it also counts how the atoms share the space.", "Our own script averages the atoms' charges, and gives any maximum of the density on a bond between two like atoms of a non-metal or metalloid to those atoms.", "The remaining notes are on the crystal's structure and ground state.", "The gap of a halide in r²SCAN+rVV10 is typically 25 to 35% too narrow, by our tests."], "structure": {"cell": {"a": 4.969, "b": 6.973, "c": 9.771}, "sites": [["Ba", "1a", 0, 0, 0], ["Sr", "2t", 0.5, 0.5, 0.2593], ["Ca", "1c", 0, 0, 0.5], ["Cl", "2o", 0.5, 0.2627, 0], ["Cl", "2p", 0.5, 0.237, 0.5], ["Cl", "4u", 0, 0.2515, 0.2655]], "relaxed_in": "r²SCAN+rVV10", "starting_structure": "a calculated one from the Alexandria database"}, "values": {"mean_charges_e": {"Ba": 1.61, "Sr": 1.65, "Ca": 1.65, "Cl": -0.82}, "mean_basin_volumes_Å3": {"Ba": 25.6, "Sr": 18.7, "Ca": 13.9, "Cl": 31.7}}, "ground_state": {"method": "r²SCAN+rVV10", "program": "our DFT code", "energy_above_hull_meV_per_atom": 32, "magnetic_order": "none"}, "notes_on_the_results": {"notes": ["The basins leave out 2% of the cell, where the density is under 0.001 electrons per bohr³.", "The remaining notes are on the crystal's structure and ground state.", "The crystal's relaxation began in space group P2/m with 12 atoms in the primitive cell, and ended within 0.03 Å of the higher symmetry of space group Pmmm."]}, "run_times": {"this_property": ["Our DFT code, r²SCAN+rVV10 single point with Bader charges (12 atoms, 108 k-points): 12 s on 16 vCPUs (Intel Xeon)."]}}